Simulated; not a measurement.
{"formula": "KNd2CuS4", "space_group": "Cmcm", "property": "relaxed structure and formation energy", "method": {"name": "r²SCAN", "program": "our DFT code", "known_error": "On compounds of trivalent lanthanides with 4f in the core in our tests, it missed measured volumes by 1.5% and five formation enthalpies by 0.1 eV per atom on average. Its competing phases and elements may have used one too. Put on one zero, their energies agreed within 0.13 meV per atom in nine of ten, but about one magnetic run in fifty ended in another state."}, "notes": ["A learned potential took the relaxation's first steps, and DFT finished it. No distortion of lower symmetry was looked for, except any that an order of spins or orbitals brings, so the crystal may be unstable against one.", "The hull is built from a list of measured and predicted phases of these elements, in the same method. Most of those were relaxed by a learned potential and then loosely by DFT, which in a few left the potential's cell as it was.", "A label such as S1 counts that element's sites, in the structure's order.", "The formation energy is relative to bcc K, double hcp Nd, fcc Cu and orthorhombic S₈.", "Our list of phases has no other structure of this formula, so none was compared.", "Nd is calculated as trivalent, with its 4f electrons held in the core, so their moment and levels are left out. Its PAW file is pslibrary's, regenerated with an added f projector that was set by agreement with VASP.", "Holding 4f in the core leaves false steps in formation energy from one lanthanide to the next. The energy above the hull mostly cancels these steps. A frozen 4f shell overstates the lanthanides' contraction. In our r²SCAN tests against measured cells, insulators' volumes were typically 2% too large with Pr or Nd and 1 to 2% too small with Dy to Tm, against 0.5% too large with Y, La or Lu.", "r²SCAN puts Cu's and Ag's filled d levels too high, so such a compound's gap is typically 0.6 to 1.1 eV too narrow, and can close."], "values": {"formation_energy_eV_per_atom": -1.888, "energy_above_hull_meV_per_atom": 0, "band_gap_eV": 1.06, "gap_is_direct": false, "least_direct_gap_eV": 1.15, "density_g_per_cm3": 4.37, "volume_Å3_per_atom": 24.69, "magnetic_order_without_4f_moments": "none", "dimensions_of_bonding": 3, "is_polar": false, "nearest_neighbours_Å": {"Cu–S": 2.34, "Nd–S": 2.78, "K–S": 3.19}, "neighbours": {"K": "8 S (2 at 3.19, 4 at 3.30 and 2 at 3.80 Å) and 3 Cu (1 at 3.74 and 2 at 3.79 Å) [1 more S at 4.48 Å]", "Nd": "6 S at 2.78 to 2.90 Å and 2 Cu at 3.35 Å [NdS₆ octahedron, angles 85 to 94°]", "Cu": "4 S (2 at 2.34 and 2 at 2.40 Å) and 4 Nd at 3.35 Å [CuS₄ tetrahedron, angles 107 to 116°]", "S1": "4 Nd at 2.90 Å and 2 K at 3.80 Å", "S2": "2 Cu at 2.40 Å (116° apart), 2 Nd at 2.78 Å and 2 K at 3.19 Å", "S3": "1 Cu at 2.34 Å, 3 Nd (2 at 2.81 and 1 at 2.87 Å) and 2 K at 3.30 Å"}, "lowest_mixture_of_other_formulas": [{"formula": "NdCuS2", "space_group": "P2_1/c", "share_of_atoms": 0.5, "formation_energy_eV_per_atom": -1.612, "structure_is_from": "the Materials Project"}, {"formula": "KNdS2", "space_group": "R-3m", "share_of_atoms": 0.5, "formation_energy_eV_per_atom": -2.141, "structure_is_from": "the Materials Project"}], "energy_above_that_mixture_meV_per_atom": -12}, "measured": ["Measured at an unlisted temperature: a = 4.058 Å, b = 13.744 Å and c = 13.927 Å (Yao et al., Journal of Solid State Chemistry 176, 5, 2003; COD 1533260). The relaxed volume is 1.7% larger. In the measured cell, the relaxed fractional coordinates put every atom within 0.04 Å of its measured place.", "Measured: volume 24.27 Å³/atom (diffraction)."], "structure": {"cell": {"a": 4.067, "b": 13.876, "c": 14.003}, "sites": [["K", "4c", 0, 0.1068, 0.25], ["Nd", "8f", 0, 0.3652, 0.0622], ["Cu", "4c", 0, 0.8371, 0.25], ["S", "4a", 0, 0, 0], ["S", "4c", 0, 0.4294, 0.25], ["S", "8f", 0, 0.2634, 0.6159]], "relaxed_in": "r²SCAN", "before_relaxation": {"source": "a measured one from the Crystallography Open Database", "space_group": "Cmcm", "cell": {"a": 4.058, "b": 13.744, "c": 13.927}, "sites": [["K", "4c", 0, 0.1079, 0.25], ["Nd", "8f", 0, 0.3657, 0.0624], ["Cu", "4c", 0, 0.8376, 0.25], ["S", "4a", 0, 0, 0], ["S", "4c", 0, 0.4312, 0.25], ["S", "8f", 0, 0.2637, 0.6137]]}}, "notes_on_the_results": {"notes": ["Through its 6 S, Nd shares edges with 5 Nd and 2 Cu, and corners with 3 Nd (Nd–S–Nd 143 to 180°) and 1 Cu. Through its 4 S, Cu shares edges with 4 Nd, and corners with 2 Nd and 2 Cu (Cu–S–Cu 116°). That count leaves out K.", "The relaxed crystal is itself among the listed phases, one from the Materials Project, and the Materials Project or the COD lists a sample in its space group.", "No moments survive from a start with parallel spins.", "The band gap is indirect, from Γ to the zone-boundary point k = (0, 1, 0). The least direct gap lies at the zone-boundary point k = (0, 1, 0). Here k is in the reciprocal axes of the conventional cell."]}, "run_times": {"relaxation_and_ground_state": ["Our DFT code, r²SCAN single point, 2 runs (16 atoms): 12 s (24 k-points, spin-polarised) and 45 s (96 k-points) on 4 vCPUs.", "Our DFT code, r²SCAN relaxation (16 atoms, 24 k-points, 5 steps): 28 s on 4 vCPUs (Intel Xeon).", "Our DFT code, r²SCAN single point with band energies (16 atoms, 24 k-points, bands at 60 k-points): 12 s on 16 vCPUs (AMD EPYC).", "Our DFT code, r²SCAN single point with band energies (16 atoms, 24 k-points, bands at 10 k-points): 18 s on 4 vCPUs (AMD EPYC).", "Together these used 10 vCPU-minutes."]}}